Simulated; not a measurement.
{"material": "amorphous Ba₂Lu₂O₅ on GaN", "family": "amorphous insulators on GaN and silicon carbide", "design": {"channel": "GaN", "host": "Lu", "guest": "Ba", "share": 0.5, "nitrogen": 0}, "what": "one periodic stack of amorphous Ba₂Lu₂O₅ and GaN(0001), with two interfaces", "formula": "Ba22Ga120Lu22H18N120O64", "method": "Quenched from the melt with the learned potential PET-MAD, and partly relaxed in r²SCAN with the channel's inner planes held. The barriers use this stack's line-up, HSE06 edges for the channel, and dielectric-dependent PBE0 edges for the vibrating glass. The channel is two mirrored halves, whose backs are capped with hydrogen and face each other across a gap.", "check_against_measurements": {"summary": "Barriers for holes were compared with 18 photoemission values from three groups, mostly of simple oxides on GaN. A change of insulator within one group's values was 0.63 eV off, against 1.03 eV for predicting no change, but among the metal oxides alone it was hardly better than predicting no change. Barriers for electrons failed the same check (1.6 eV off, no better than no change), and oxynitrides, the interface's own dipole and the other properties are unchecked.", "properties": {"barrier for holes": {"bar": "missed, with an error in a change of 0.63 eV, where 0.5 was allowed and predicting no change gives 1.03", "least_change_taken_as_resolved": "0.65 eV"}}, "failed": {"barrier for electrons": "an error in a change of 1.63 eV, against a bar of 0.50 and 1.60 for predicting no change"}}, "known_limit": "Against 12 measured cases on GaN and SiC, ten of this method's conduction edges were within about 0.8 eV, as often high as low. MgO's was about 3 eV too low, and that of an oxide of Al and Ti 1.5 eV too high. So a change in the barrier for electrons between insulators was no better than predicting none.", "caveats": ["By our own rule, a cell is partly crystallised if its cations' strongest Bragg peak is over half a perfect crystal's. Glassy ones have 0.15 to 0.4 of it, and some lie between.", "The hybrid's gaps of these glasses can miss those of real films by about 2 eV either way. Silica's is 9.9 eV against a measured 8.9 (Afanas'ev and Stesmans, 2000), and MgO's barriers on GaN are 2.3 eV for holes and 0.1 for electrons, against a measured 1.2 and 2.8 (Supardan and colleagues, 2019)."], "quench_ps": 13.8, "partly_crystallised": false, "strongest_bragg_peak_of_the_cations": 0.186, "barriers_ev": {"electrons": 2.045, "holes": -0.331}, "r2scan_gap_at_one_k_point_ev": 0.991, "largest_force_left_ev_angstrom": 0.142, "structure_from_learned_potential": {"lattice_angstrom": [[9.567, 5.524, 0.0], [-9.567, 5.524, 0.0], [0.0, 0.0, 50.328]], "sites_fractional": [["Ga", 0.9925, 0.4986, 0.557], ["Ga", 0.1685, 0.8286, 0.5565], ["Ga", 0.0015, 0.9997, 0.5484], ["Ga", 0.1654, 0.3381, 0.5609], ["Ga", 0.3312, 0.6657, 0.5472], ["Ga", 0.3257, 0.1608, 0.5589], ["Ga", 0.5068, 0.5064, 0.5592], ["Ga", 0.6697, 0.8323, 0.5615], ["Ga", 0.4989, 0.9962, 0.5582], ["Ga", 0.6612, 0.3322, 0.56], ["Ga", 0.838, 0.6753, 0.5596], ["Ga", 0.8352, 0.1684, 0.5584], ["N", 0.1614, 0.6607, 0.5426], ["N", 0.3339, 0.9991, 0.5449], ["N", 0.166, 0.1729, 0.5451], ["N", 0.3342, 0.4982, 0.5454], ["N", 0.5034, 0.8321, 0.545], ["N", 0.4931, 0.3315, 0.5464], ["N", 0.6711, 0.6713, 0.5453], ["N", 0.832, 0.999, 0.5452], ["N", 0.6659, 0.1654, 0.5458], ["N", 0.8263, 0.502, 0.5457], ["N", 0.0054, 0.8342, 0.5435], ["N", 0.0006, 0.3346, 0.5452], ["Ga", 0.1633, 0.6656, 0.504], ["Ga", 0.334, 0.0005, 0.5061], ["Ga", 0.1696, 0.1703, 0.5054], ["Ga", 0.3337, 0.4962, 0.5054], ["Ga", 0.504, 0.8366, 0.5052], ["Ga", 0.4999, 0.3332, 0.507], ["Ga", 0.6676, 0.6675, 0.5067], ["Ga", 0.8302, 0.9999, 0.5054], ["Ga", 0.6668, 0.1676, 0.5067], ["Ga", 0.8311, 0.4999, 0.5066], ["Ga", 0.9998, 0.8304, 0.5046], ["Ga", 0.0004, 0.3335, 0.5064], ["N", 0.0, 0.5, 0.4932], ["N", 0.1667, 0.8333, 0.4932], ["N", 0.0, 0.0, 0.4932], ["N", 0.1667, 0.3333, 0.4932], ["N", 0.3333, 0.6667, 0.4932], ["N", 0.3333, 0.1667, 0.4932], ["N", 0.5, 0.5, 0.4932], ["N", 0.6667, 0.8333, 0.4932], ["N", 0.5, 0.0, 0.4932], ["N", 0.6667, 0.3333, 0.4932], ["N", 0.8333, 0.6667, 0.4932], ["N", 0.8333, 0.1667, 0.4932], ["Ga", 0.0, 0.5, 0.4543], ["Ga", 0.1667, 0.8333, 0.4543], ["Ga", 0.0, 0.0, 0.4543], ["Ga", 0.1667, 0.3333, 0.4543], ["Ga", 0.3333, 0.6667, 0.4543], ["Ga", 0.3333, 0.1667, 0.4543], ["Ga", 0.5, 0.5, 0.4543], ["Ga", 0.6667, 0.8333, 0.4543], ["Ga", 0.5, 0.0, 0.4543], ["Ga", 0.6667, 0.3333, 0.4543], ["Ga", 0.8333, 0.6667, 0.4543], ["Ga", 0.8333, 0.1667, 0.4543], ["N", 0.1667, 0.6667, 0.4416], ["N", 0.3333, 1.0, 0.4416], ["N", 0.1667, 0.1667, 0.4416], ["N", 0.3333, 0.5, 0.4416], ["N", 0.5, 0.8333, 0.4416], ["N", 0.5, 0.3333, 0.4416], ["N", 0.6667, 0.6667, 0.4416], ["N", 0.8333, 1.0, 0.4416], ["N", 0.6667, 0.1667, 0.4416], ["N", 0.8333, 0.5, 0.4416], ["N", 0.0, 0.8333, 0.4416], ["N", 1.0, 0.3333, 0.4416], ["Ga", 0.1667, 0.6667, 0.4027], ["Ga", 0.3333, 1.0, 0.4027], ["Ga", 0.1667, 0.1667, 0.4027], ["Ga", 0.3333, 0.5, 0.4027], ["Ga", 0.5, 0.8333, 0.4027], ["Ga", 0.5, 0.3333, 0.4027], ["Ga", 0.6667, 0.6667, 0.4027], ["Ga", 0.8333, 1.0, 0.4027], ["Ga", 0.6667, 0.1667, 0.4027], ["Ga", 0.8333, 0.5, 0.4027], ["Ga", 0.0, 0.8333, 0.4027], ["Ga", 1.0, 0.3333, 0.4027], ["N", 0.0, 0.5, 0.39], ["N", 0.1667, 0.8333, 0.39], ["N", 0.0, 0.0, 0.39], ["N", 0.1667, 0.3333, 0.39], ["N", 0.3333, 0.6667, 0.39], ["N", 0.3333, 0.1667, 0.39], ["N", 0.5, 0.5, 0.39], ["N", 0.6667, 0.8333, 0.39], ["N", 0.5, 0.0, 0.39], ["N", 0.6667, 0.3333, 0.39], ["N", 0.8333, 0.6667, 0.39], ["N", 0.8333, 0.1667, 0.39], ["Ga", 0.0, 0.5, 0.3511], ["Ga", 0.1667, 0.8333, 0.3511], ["Ga", 0.0, 0.0, 0.3511], ["Ga", 0.1667, 0.3333, 0.3511], ["Ga", 0.3333, 0.6667, 0.3511], ["Ga", 0.3333, 0.1667, 0.3511], ["Ga", 0.5, 0.5, 0.3511], ["Ga", 0.6667, 0.8333, 0.3511], ["Ga", 0.5, 0.0, 0.3511], ["Ga", 0.6667, 0.3333, 0.3511], ["Ga", 0.8333, 0.6667, 0.3511], ["Ga", 0.8333, 0.1667, 0.3511], ["N", 0.1667, 0.6667, 0.3384], ["N", 0.3333, 1.0, 0.3384], ["N", 0.1667, 0.1667, 0.3384], ["N", 0.3333, 0.5, 0.3384], ["N", 0.5, 0.8333, 0.3384], ["N", 0.5, 0.3333, 0.3384], ["N", 0.6667, 0.6667, 0.3384], ["N", 0.8333, 1.0, 0.3384], ["N", 0.6667, 0.1667, 0.3384], ["N", 0.8333, 0.5, 0.3384], ["N", 0.0, 0.8333, 0.3384], ["N", 1.0, 0.3333, 0.3384], ["H", 0.3333, 1.0, 0.3181], ["H", 0.1667, 0.1667, 0.3181], ["H", 0.3333, 0.5, 0.3181], ["H", 0.5, 0.8333, 0.3181], ["H", 0.6667, 0.6667, 0.3181], ["H", 0.6667, 0.1667, 0.3181], ["H", 0.8333, 0.5, 0.3181], ["H", 0.0, 0.8333, 0.3181], ["H", 1.0, 0.3333, 0.3181], ["Ga", 0.0019, 0.5005, 0.9979], ["Ga", 0.164, 0.8392, 0.9979], ["Ga", 0.9978, 0.9975, 0.0084], ["Ga", 0.1597, 0.3293, 0.9975], ["Ga", 0.3335, 0.668, 0.0088], ["Ga", 0.3401, 0.1652, 0.9962], ["Ga", 0.4983, 0.5038, 0.9986], ["Ga", 0.6674, 0.8294, 0.9973], ["Ga", 0.4911, 0.9886, 0.9988], ["Ga", 0.6646, 0.3309, 0.0067], ["Ga", 0.83, 0.6609, 0.0012], ["Ga", 0.8299, 0.1681, 0.9998], ["N", 0.1658, 0.6718, 0.0122], ["N", 0.3315, 0.9988, 0.0123], ["N", 0.1698, 0.1656, 0.0112], ["N", 0.3266, 0.495, 0.0128], ["N", 0.5055, 0.8317, 0.0136], ["N", 0.4978, 0.3352, 0.0119], ["N", 0.6665, 0.667, 0.013], ["N", 0.8303, 0.9996, 0.0125], ["N", 0.6574, 0.1592, 0.0129], ["N", 0.8349, 0.4958, 0.0134], ["N", 0.9964, 0.829, 0.0138], ["N", 0.9976, 0.3334, 0.0123], ["Ga", 0.1641, 0.6674, 0.052], ["Ga", 0.3331, 0.0, 0.0509], ["Ga", 0.17, 0.1693, 0.0515], ["Ga", 0.3326, 0.4971, 0.0522], ["Ga", 0.5033, 0.8356, 0.0525], ["Ga", 0.4979, 0.3334, 0.0517], ["Ga", 0.6664, 0.6672, 0.0513], ["Ga", 0.8305, 0.9996, 0.0522], ["Ga", 0.6653, 0.1642, 0.0522], ["Ga", 0.8351, 0.5005, 0.0524], ["Ga", 0.0001, 0.831, 0.0527], ["Ga", 0.0002, 0.3339, 0.051], ["N", 0.0, 0.5, 0.0643], ["N", 0.1667, 0.8333, 0.0643], ["N", 0.0, 0.0, 0.0643], ["N", 0.1667, 0.3333, 0.0643], ["N", 0.3333, 0.6667, 0.0643], ["N", 0.3333, 0.1667, 0.0643], ["N", 0.5, 0.5, 0.0643], ["N", 0.6667, 0.8333, 0.0643], ["N", 0.5, 0.0, 0.0643], ["N", 0.6667, 0.3333, 0.0643], ["N", 0.8333, 0.6667, 0.0643], ["N", 0.8333, 0.1667, 0.0643], ["Ga", 0.0, 0.5, 0.1032], ["Ga", 0.1667, 0.8333, 0.1032], ["Ga", 0.0, 0.0, 0.1032], ["Ga", 0.1667, 0.3333, 0.1032], ["Ga", 0.3333, 0.6667, 0.1032], ["Ga", 0.3333, 0.1667, 0.1032], ["Ga", 0.5, 0.5, 0.1032], ["Ga", 0.6667, 0.8333, 0.1032], ["Ga", 0.5, 0.0, 0.1032], ["Ga", 0.6667, 0.3333, 0.1032], ["Ga", 0.8333, 0.6667, 0.1032], ["Ga", 0.8333, 0.1667, 0.1032], ["N", 0.1667, 0.6667, 0.1159], ["N", 0.3333, 1.0, 0.1159], ["N", 0.1667, 0.1667, 0.1159], ["N", 0.3333, 0.5, 0.1159], ["N", 0.5, 0.8333, 0.1159], ["N", 0.5, 0.3333, 0.1159], ["N", 0.6667, 0.6667, 0.1159], ["N", 0.8333, 1.0, 0.1159], ["N", 0.6667, 0.1667, 0.1159], ["N", 0.8333, 0.5, 0.1159], ["N", 0.0, 0.8333, 0.1159], ["N", 1.0, 0.3333, 0.1159], ["Ga", 0.1667, 0.6667, 0.1548], ["Ga", 0.3333, 1.0, 0.1548], ["Ga", 0.1667, 0.1667, 0.1548], ["Ga", 0.3333, 0.5, 0.1548], ["Ga", 0.5, 0.8333, 0.1548], ["Ga", 0.5, 0.3333, 0.1548], ["Ga", 0.6667, 0.6667, 0.1548], ["Ga", 0.8333, 1.0, 0.1548], ["Ga", 0.6667, 0.1667, 0.1548], ["Ga", 0.8333, 0.5, 0.1548], ["Ga", 0.0, 0.8333, 0.1548], ["Ga", 1.0, 0.3333, 0.1548], ["N", 0.0, 0.5, 0.1675], ["N", 0.1667, 0.8333, 0.1675], ["N", 0.0, 0.0, 0.1675], ["N", 0.1667, 0.3333, 0.1675], ["N", 0.3333, 0.6667, 0.1675], ["N", 0.3333, 0.1667, 0.1675], ["N", 0.5, 0.5, 0.1675], ["N", 0.6667, 0.8333, 0.1675], ["N", 0.5, 0.0, 0.1675], ["N", 0.6667, 0.3333, 0.1675], ["N", 0.8333, 0.6667, 0.1675], ["N", 0.8333, 0.1667, 0.1675], ["Ga", 0.0, 0.5, 0.2064], ["Ga", 0.1667, 0.8333, 0.2064], ["Ga", 0.0, 0.0, 0.2064], ["Ga", 0.1667, 0.3333, 0.2064], ["Ga", 0.3333, 0.6667, 0.2064], ["Ga", 0.3333, 0.1667, 0.2064], ["Ga", 0.5, 0.5, 0.2064], ["Ga", 0.6667, 0.8333, 0.2064], ["Ga", 0.5, 0.0, 0.2064], ["Ga", 0.6667, 0.3333, 0.2064], ["Ga", 0.8333, 0.6667, 0.2064], ["Ga", 0.8333, 0.1667, 0.2064], ["N", 0.1667, 0.6667, 0.2191], ["N", 0.3333, 1.0, 0.2191], ["N", 0.1667, 0.1667, 0.2191], ["N", 0.3333, 0.5, 0.2191], ["N", 0.5, 0.8333, 0.2191], ["N", 0.5, 0.3333, 0.2191], ["N", 0.6667, 0.6667, 0.2191], ["N", 0.8333, 1.0, 0.2191], ["N", 0.6667, 0.1667, 0.2191], ["N", 0.8333, 0.5, 0.2191], ["N", 0.0, 0.8333, 0.2191], ["N", 1.0, 0.3333, 0.2191], ["H", 0.3333, 1.0, 0.2394], ["H", 0.1667, 0.1667, 0.2394], ["H", 0.3333, 0.5, 0.2394], ["H", 0.5, 0.8333, 0.2394], ["H", 0.6667, 0.6667, 0.2394], ["H", 0.6667, 0.1667, 0.2394], ["H", 0.8333, 0.5, 0.2394], ["H", 0.0, 0.8333, 0.2394], ["H", 1.0, 0.3333, 0.2394], ["O", 0.1479, 0.32, 0.9617], ["O", 0.2369, 0.4842, 0.7839], ["Lu", 0.1515, 0.6352, 0.8817], ["Ba", 0.9179, 0.2406, 0.6875], ["Lu", 0.9448, 0.9713, 0.6882], ["Lu", 0.0034, 0.6701, 0.6202], ["O", 0.0822, 0.0679, 0.8415], ["O", 0.9365, 0.3203, 0.7723], ["Ba", 0.8199, 0.6503, 0.7956], ["Ba", 0.1046, 0.093, 0.9404], ["Lu", 0.0005, 0.3697, 0.6176], ["O", 0.0268, 0.8547, 0.7049], ["O", 0.6843, 0.8406, 0.9607], ["O", 0.7569, 0.6497, 0.8529], ["O", 0.522, 0.5391, 0.5951], ["Lu", 0.9834, 0.1151, 0.8118], ["O", 0.599, 0.4811, 0.9156], ["O", 0.4449, 0.3147, 0.6815], ["O", 0.3916, 0.0364, 0.7233], ["Ba", 0.7024, 0.3916, 0.6699], ["Ba", 0.3759, 0.1432, 0.841], ["O", 0.1909, 0.8192, 0.8605], ["O", 0.8045, 0.5876, 0.6399], ["Ba", 0.2807, 0.792, 0.8192], ["Ba", 0.6566, 0.1221, 0.7889], ["Ba", 0.4264, 0.3267, 0.6235], ["O", 0.4862, 0.9676, 0.5947], ["O", 0.7998, 0.1661, 0.9649], ["O", 0.4462, 0.7885, 0.6974], ["O", 0.7781, 0.5083, 0.7529], ["O", 0.2154, 0.7571, 0.9196], ["O", 0.9501, 0.2651, 0.8318], ["Ba", 0.4571, 0.6493, 0.7516], ["Lu", 0.0036, 0.6799, 0.9374], ["Ba", 0.3025, 0.5799, 0.9437], ["O", 0.8464, 0.1719, 0.5949], ["O", 0.5434, 0.5663, 0.7905], ["O", 0.1701, 0.3576, 0.5976], ["Lu", 0.3593, 0.3596, 0.7912], ["Ba", 0.5289, 0.6287, 0.8366], ["O", 0.4579, 0.9241, 0.9646], ["O", 0.1374, 0.1889, 0.7831], ["O", 0.1895, 0.4813, 0.9024], ["O", 0.8985, 0.5372, 0.704], ["O", 0.5464, 0.0963, 0.9205], ["Lu", 0.31, 0.9696, 0.6137], ["Lu", 0.4954, 0.2563, 0.9133], ["O", 0.5077, 0.6208, 0.6491], ["O", 0.2687, 0.1144, 0.5942], ["Ba", 0.5244, 0.311, 0.7363], ["O", 0.3564, 0.1562, 0.9605], ["O", 0.6418, 0.6439, 0.7101], ["O", 0.0853, 0.4353, 0.7203], ["Lu", 0.6139, 0.7659, 0.6815], ["Lu", 0.8863, 0.4101, 0.7381], ["O", 0.5292, 0.0259, 0.8316], ["Ba", 0.3704, 0.6584, 0.6136], ["O", 0.1153, 0.5497, 0.6422], ["O", 0.609, 0.3063, 0.877], ["O", 0.8196, 0.2597, 0.6439], ["Lu", 0.5561, 0.9921, 0.7174], ["Lu", 0.6897, 0.659, 0.9415], ["Lu", 0.8365, 0.6728, 0.7233], ["O", 0.8025, 0.9866, 0.7917], ["Ba", 0.1704, 0.3261, 0.8633], ["O", 0.7532, 0.9639, 0.704], ["O", 0.0085, 0.1153, 0.7292], ["O", 0.8792, 0.7379, 0.5944], ["Lu", 0.6538, 0.1514, 0.6155], ["Lu", 0.3323, 0.9633, 0.9363], ["Lu", 0.0613, 0.4549, 0.8065], ["O", 0.2825, 0.1042, 0.9079], ["O", 0.8041, 0.8593, 0.6549], ["O", 0.4758, 0.114, 0.6403], ["Ba", 0.1668, 0.0128, 0.7511], ["O", 0.0813, 0.1443, 0.6656], ["O", 0.5956, 0.9278, 0.7531], ["O", 0.6291, 0.3028, 0.5957], ["O", 0.8808, 0.8214, 0.7549], ["O", 0.9424, 0.5384, 0.8983], ["O", 0.0267, 0.5311, 0.9625], ["O", 0.6836, 0.8431, 0.5975], ["Ba", 0.1479, 0.6844, 0.6867], ["O", 0.3305, 0.3748, 0.7412], ["O", 0.8141, 0.0762, 0.9093], ["O", 0.498, 0.539, 0.9641], ["Ba", 0.3146, 0.4257, 0.6887], ["O", 0.1602, 0.8516, 0.6433], ["Lu", 0.7494, 0.5277, 0.885], ["Ba", 0.2933, 0.0577, 0.679], ["Ba", 0.949, 0.3314, 0.9269], ["Lu", 0.6664, 0.0095, 0.9398], ["O", 0.1766, 0.7894, 0.5912], ["Ba", 1.0, 0.8677, 0.8707], ["Lu", 0.8145, 0.9675, 0.7499], ["O", 0.1377, 0.8655, 0.9626], ["O", 0.2022, 0.563, 0.8443], ["O", 0.8687, 0.7362, 0.915], ["O", 0.424, 0.208, 0.786], ["O", 0.3717, 0.3734, 0.8336], ["O", 0.9741, 0.5012, 0.5929], ["Ba", 0.9609, 0.0259, 0.6166], ["Ba", 0.709, 0.1405, 0.8669], ["O", 0.8296, 0.6388, 0.9658], ["Lu", 0.6995, 0.6861, 0.6224], ["Lu", 0.118, 0.319, 0.7518], ["O", 0.7203, 0.2233, 0.7212], ["O", 0.0334, 0.6246, 0.8016]]}, "structure_after_r2scan": {"lattice_angstrom": [[9.567, 5.524, 0.0], [-9.567, 5.524, 0.0], [0.0, 0.0, 50.328]], "sites_fractional": [["Ga", 0.9917, 0.4975, 0.5572], ["Ga", 0.1687, 0.8274, 0.5569], ["Ga", 0.0011, 0.9985, 0.5503], ["Ga", 0.1648, 0.3379, 0.5612], ["Ga", 0.3308, 0.6657, 0.5484], ["Ga", 0.3264, 0.1615, 0.5589], ["Ga", 0.5067, 0.5054, 0.5593], ["Ga", 0.6687, 0.8312, 0.5619], ["Ga", 0.4994, 0.9964, 0.5581], ["Ga", 0.6615, 0.3305, 0.5602], ["Ga", 0.8375, 0.6746, 0.5598], ["Ga", 0.8354, 0.1675, 0.559], ["N", 0.1609, 0.6595, 0.5426], ["N", 0.3336, 0.9989, 0.5448], ["N", 0.1652, 0.1721, 0.5452], ["N", 0.3339, 0.4981, 0.5454], ["N", 0.5029, 0.8315, 0.5447], ["N", 0.494, 0.3311, 0.5462], ["N", 0.6711, 0.6709, 0.5452], ["N", 0.8318, 0.998, 0.5454], ["N", 0.667, 0.1649, 0.5455], ["N", 0.8258, 0.5013, 0.5456], ["N", 0.006, 0.834, 0.5437], ["N", 0.0003, 0.3342, 0.5451], ["Ga", 0.1635, 0.6654, 0.5044], ["Ga", 0.334, 0.0005, 0.5064], ["Ga", 0.1688, 0.1698, 0.5059], ["Ga", 0.3336, 0.4965, 0.5059], ["Ga", 0.5037, 0.8361, 0.5056], ["Ga", 0.5, 0.3332, 0.5073], ["Ga", 0.6677, 0.6676, 0.507], ["Ga", 0.8306, 0.9998, 0.5061], ["Ga", 0.6671, 0.1675, 0.5069], ["Ga", 0.8309, 0.4999, 0.5069], ["Ga", 1.0, 0.831, 0.5051], ["Ga", 0.0003, 0.3334, 0.5067], ["N", 0.0, 0.5, 0.4932], ["N", 0.1667, 0.8333, 0.4932], ["N", 0.0, 0.0, 0.4932], ["N", 0.1667, 0.3333, 0.4932], ["N", 0.3333, 0.6667, 0.4932], ["N", 0.3333, 0.1667, 0.4932], ["N", 0.5, 0.5, 0.4932], ["N", 0.6667, 0.8333, 0.4932], ["N", 0.5, 0.0, 0.4932], ["N", 0.6667, 0.3333, 0.4932], ["N", 0.8333, 0.6667, 0.4932], ["N", 0.8333, 0.1667, 0.4932], ["Ga", 0.0, 0.5, 0.4543], ["Ga", 0.1667, 0.8333, 0.4543], ["Ga", 0.0, 0.0, 0.4543], ["Ga", 0.1667, 0.3333, 0.4543], ["Ga", 0.3333, 0.6667, 0.4543], ["Ga", 0.3333, 0.1667, 0.4543], ["Ga", 0.5, 0.5, 0.4543], ["Ga", 0.6667, 0.8333, 0.4543], ["Ga", 0.5, 0.0, 0.4543], ["Ga", 0.6667, 0.3333, 0.4543], ["Ga", 0.8333, 0.6667, 0.4543], ["Ga", 0.8333, 0.1667, 0.4543], ["N", 0.1667, 0.6667, 0.4416], ["N", 0.3333, 1.0, 0.4416], ["N", 0.1667, 0.1667, 0.4416], ["N", 0.3333, 0.5, 0.4416], ["N", 0.5, 0.8333, 0.4416], ["N", 0.5, 0.3333, 0.4416], ["N", 0.6667, 0.6667, 0.4416], ["N", 0.8333, 1.0, 0.4416], ["N", 0.6667, 0.1667, 0.4416], ["N", 0.8333, 0.5, 0.4416], ["N", 0.0, 0.8333, 0.4416], ["N", 1.0, 0.3333, 0.4416], ["Ga", 0.1667, 0.6667, 0.4027], ["Ga", 0.3333, 1.0, 0.4027], ["Ga", 0.1667, 0.1667, 0.4027], ["Ga", 0.3333, 0.5, 0.4027], ["Ga", 0.5, 0.8333, 0.4027], ["Ga", 0.5, 0.3333, 0.4027], ["Ga", 0.6667, 0.6667, 0.4027], ["Ga", 0.8333, 1.0, 0.4027], ["Ga", 0.6667, 0.1667, 0.4027], ["Ga", 0.8333, 0.5, 0.4027], ["Ga", 0.0, 0.8333, 0.4027], ["Ga", 1.0, 0.3333, 0.4027], ["N", 0.0, 0.5, 0.39], ["N", 0.1667, 0.8333, 0.39], ["N", 0.0, 0.0, 0.39], ["N", 0.1667, 0.3333, 0.39], ["N", 0.3333, 0.6667, 0.39], ["N", 0.3333, 0.1667, 0.39], ["N", 0.5, 0.5, 0.39], ["N", 0.6667, 0.8333, 0.39], ["N", 0.5, 0.0, 0.39], ["N", 0.6667, 0.3333, 0.39], ["N", 0.8333, 0.6667, 0.39], ["N", 0.8333, 0.1667, 0.39], ["Ga", 0.0, 0.5, 0.3511], ["Ga", 0.1667, 0.8333, 0.3511], ["Ga", 0.0, 0.0, 0.3511], ["Ga", 0.1667, 0.3333, 0.3511], ["Ga", 0.3333, 0.6667, 0.3511], ["Ga", 0.3333, 0.1667, 0.3511], ["Ga", 0.5, 0.5, 0.3511], ["Ga", 0.6667, 0.8333, 0.3511], ["Ga", 0.5, 0.0, 0.3511], ["Ga", 0.6667, 0.3333, 0.3511], ["Ga", 0.8333, 0.6667, 0.3511], ["Ga", 0.8333, 0.1667, 0.3511], ["N", 0.1667, 0.6667, 0.3384], ["N", 0.3333, 1.0, 0.3384], ["N", 0.1667, 0.1667, 0.3384], ["N", 0.3333, 0.5, 0.3384], ["N", 0.5, 0.8333, 0.3384], ["N", 0.5, 0.3333, 0.3384], ["N", 0.6667, 0.6667, 0.3384], ["N", 0.8333, 1.0, 0.3384], ["N", 0.6667, 0.1667, 0.3384], ["N", 0.8333, 0.5, 0.3384], ["N", 0.0, 0.8333, 0.3384], ["N", 1.0, 0.3333, 0.3384], ["H", 0.3333, 1.0, 0.3181], ["H", 0.1667, 0.1667, 0.3181], ["H", 0.3333, 0.5, 0.3181], ["H", 0.5, 0.8333, 0.3181], ["H", 0.6667, 0.6667, 0.3181], ["H", 0.6667, 0.1667, 0.3181], ["H", 0.8333, 0.5, 0.3181], ["H", 0.0, 0.8333, 0.3181], ["H", 1.0, 0.3333, 0.3181], ["Ga", 0.0049, 0.5037, 0.9972], ["Ga", 0.167, 0.8421, 0.9981], ["Ga", 0.0018, 0.9997, 0.0068], ["Ga", 0.1604, 0.3289, 0.9959], ["Ga", 0.3363, 0.6708, 0.0074], ["Ga", 0.3474, 0.1695, 0.9958], ["Ga", 0.5016, 0.5079, 0.9975], ["Ga", 0.6708, 0.8327, 0.9978], ["Ga", 0.4933, 0.9901, 0.9986], ["Ga", 0.6649, 0.3306, 0.0052], ["Ga", 0.8314, 0.6604, 0.0004], ["Ga", 0.8322, 0.1728, 0.9997], ["N", 0.1686, 0.6744, 0.0123], ["N", 0.3344, 0.0013, 0.0124], ["N", 0.1742, 0.1675, 0.0106], ["N", 0.3283, 0.4968, 0.012], ["N", 0.508, 0.8333, 0.0138], ["N", 0.5018, 0.3407, 0.012], ["N", 0.6698, 0.6693, 0.0129], ["N", 0.8351, 0.0044, 0.0124], ["N", 0.6582, 0.1602, 0.0132], ["N", 0.8362, 0.4957, 0.013], ["N", 0.9974, 0.8299, 0.0134], ["N", 0.0011, 0.3367, 0.0121], ["Ga", 0.1647, 0.6677, 0.0516], ["Ga", 0.3335, 0.0005, 0.0507], ["Ga", 0.1705, 0.1695, 0.0509], ["Ga", 0.3325, 0.4973, 0.0513], ["Ga", 0.5031, 0.8354, 0.0523], ["Ga", 0.4987, 0.3344, 0.0512], ["Ga", 0.6667, 0.6672, 0.051], ["Ga", 0.8315, 0.0003, 0.0517], ["Ga", 0.6651, 0.1645, 0.0519], ["Ga", 0.835, 0.5001, 0.0518], ["Ga", 0.9998, 0.8313, 0.0522], ["Ga", 0.0008, 0.3345, 0.0506], ["N", 0.0, 0.5, 0.0643], ["N", 0.1667, 0.8333, 0.0643], ["N", 0.0, 0.0, 0.0643], ["N", 0.1667, 0.3333, 0.0643], ["N", 0.3333, 0.6667, 0.0643], ["N", 0.3333, 0.1667, 0.0643], ["N", 0.5, 0.5, 0.0643], ["N", 0.6667, 0.8333, 0.0643], ["N", 0.5, 0.0, 0.0643], ["N", 0.6667, 0.3333, 0.0643], ["N", 0.8333, 0.6667, 0.0643], ["N", 0.8333, 0.1667, 0.0643], ["Ga", 0.0, 0.5, 0.1032], ["Ga", 0.1667, 0.8333, 0.1032], ["Ga", 0.0, 0.0, 0.1032], ["Ga", 0.1667, 0.3333, 0.1032], ["Ga", 0.3333, 0.6667, 0.1032], ["Ga", 0.3333, 0.1667, 0.1032], ["Ga", 0.5, 0.5, 0.1032], ["Ga", 0.6667, 0.8333, 0.1032], ["Ga", 0.5, 0.0, 0.1032], ["Ga", 0.6667, 0.3333, 0.1032], ["Ga", 0.8333, 0.6667, 0.1032], ["Ga", 0.8333, 0.1667, 0.1032], ["N", 0.1667, 0.6667, 0.1159], ["N", 0.3333, 1.0, 0.1159], ["N", 0.1667, 0.1667, 0.1159], ["N", 0.3333, 0.5, 0.1159], ["N", 0.5, 0.8333, 0.1159], ["N", 0.5, 0.3333, 0.1159], ["N", 0.6667, 0.6667, 0.1159], ["N", 0.8333, 1.0, 0.1159], ["N", 0.6667, 0.1667, 0.1159], ["N", 0.8333, 0.5, 0.1159], ["N", 0.0, 0.8333, 0.1159], ["N", 1.0, 0.3333, 0.1159], ["Ga", 0.1667, 0.6667, 0.1548], ["Ga", 0.3333, 1.0, 0.1548], ["Ga", 0.1667, 0.1667, 0.1548], ["Ga", 0.3333, 0.5, 0.1548], ["Ga", 0.5, 0.8333, 0.1548], ["Ga", 0.5, 0.3333, 0.1548], ["Ga", 0.6667, 0.6667, 0.1548], ["Ga", 0.8333, 1.0, 0.1548], ["Ga", 0.6667, 0.1667, 0.1548], ["Ga", 0.8333, 0.5, 0.1548], ["Ga", 0.0, 0.8333, 0.1548], ["Ga", 1.0, 0.3333, 0.1548], ["N", 0.0, 0.5, 0.1675], ["N", 0.1667, 0.8333, 0.1675], ["N", 0.0, 0.0, 0.1675], ["N", 0.1667, 0.3333, 0.1675], ["N", 0.3333, 0.6667, 0.1675], ["N", 0.3333, 0.1667, 0.1675], ["N", 0.5, 0.5, 0.1675], ["N", 0.6667, 0.8333, 0.1675], ["N", 0.5, 0.0, 0.1675], ["N", 0.6667, 0.3333, 0.1675], ["N", 0.8333, 0.6667, 0.1675], ["N", 0.8333, 0.1667, 0.1675], ["Ga", 0.0, 0.5, 0.2064], ["Ga", 0.1667, 0.8333, 0.2064], ["Ga", 0.0, 0.0, 0.2064], ["Ga", 0.1667, 0.3333, 0.2064], ["Ga", 0.3333, 0.6667, 0.2064], ["Ga", 0.3333, 0.1667, 0.2064], ["Ga", 0.5, 0.5, 0.2064], ["Ga", 0.6667, 0.8333, 0.2064], ["Ga", 0.5, 0.0, 0.2064], ["Ga", 0.6667, 0.3333, 0.2064], ["Ga", 0.8333, 0.6667, 0.2064], ["Ga", 0.8333, 0.1667, 0.2064], ["N", 0.1667, 0.6667, 0.2191], ["N", 0.3333, 1.0, 0.2191], ["N", 0.1667, 0.1667, 0.2191], ["N", 0.3333, 0.5, 0.2191], ["N", 0.5, 0.8333, 0.2191], ["N", 0.5, 0.3333, 0.2191], ["N", 0.6667, 0.6667, 0.2191], ["N", 0.8333, 1.0, 0.2191], ["N", 0.6667, 0.1667, 0.2191], ["N", 0.8333, 0.5, 0.2191], ["N", 0.0, 0.8333, 0.2191], ["N", 1.0, 0.3333, 0.2191], ["H", 0.3333, 1.0, 0.2394], ["H", 0.1667, 0.1667, 0.2394], ["H", 0.3333, 0.5, 0.2394], ["H", 0.5, 0.8333, 0.2394], ["H", 0.6667, 0.6667, 0.2394], ["H", 0.6667, 0.1667, 0.2394], ["H", 0.8333, 0.5, 0.2394], ["H", 0.0, 0.8333, 0.2394], ["H", 1.0, 0.3333, 0.2394], ["O", 0.1404, 0.3143, 0.9605], ["O", 0.2353, 0.4537, 0.7862], ["Lu", 0.1554, 0.6546, 0.88], ["Ba", 0.893, 0.2126, 0.6891], ["Lu", 0.9345, 0.9514, 0.6929], ["Lu", 0.0013, 0.6695, 0.6206], ["O", 0.0022, 0.0692, 0.8493], ["O", 0.9382, 0.3021, 0.7754], ["Ba", 0.8062, 0.62, 0.7966], ["Ba", 0.0596, 0.0735, 0.9316], ["Lu", 0.9976, 0.3695, 0.6182], ["O", 0.0114, 0.8256, 0.7079], ["O", 0.6988, 0.8539, 0.9617], ["O", 0.7362, 0.628, 0.8514], ["O", 0.5204, 0.5351, 0.5948], ["Lu", 0.963, 0.1288, 0.8121], ["O", 0.622, 0.4992, 0.9149], ["O", 0.4346, 0.2978, 0.6798], ["O", 0.373, 0.0022, 0.7232], ["Ba", 0.6976, 0.391, 0.6709], ["Ba", 0.3749, 0.1226, 0.8545], ["O", 0.1796, 0.8339, 0.8584], ["O", 0.7965, 0.5774, 0.6385], ["Ba", 0.2851, 0.8116, 0.8165], ["Ba", 0.6307, 0.1112, 0.7889], ["Ba", 0.4334, 0.3283, 0.6251], ["O", 0.4854, 0.9669, 0.5939], ["O", 0.7961, 0.1851, 0.9654], ["O", 0.4305, 0.7511, 0.6993], ["O", 0.7636, 0.4765, 0.755], ["O", 0.2226, 0.7705, 0.9186], ["O", 0.9426, 0.2913, 0.8332], ["Ba", 0.4545, 0.6129, 0.7538], ["Lu", 0.0134, 0.6985, 0.9366], ["Ba", 0.2988, 0.5846, 0.943], ["O", 0.8467, 0.1715, 0.595], ["O", 0.5328, 0.5193, 0.7918], ["O", 0.1699, 0.3624, 0.5975], ["Lu", 0.3449, 0.3122, 0.7938], ["Ba", 0.4991, 0.598, 0.8344], ["O", 0.4589, 0.9176, 0.965], ["O", 0.1216, 0.1532, 0.7857], ["O", 0.1812, 0.4924, 0.902], ["O", 0.8878, 0.5078, 0.7061], ["O", 0.553, 0.0973, 0.9218], ["Lu", 0.3075, 0.9709, 0.6133], ["Lu", 0.5084, 0.2672, 0.9199], ["O", 0.5046, 0.6067, 0.6487], ["O", 0.2699, 0.118, 0.5939], ["Ba", 0.5112, 0.2804, 0.7361], ["O", 0.4104, 0.1786, 0.962], ["O", 0.6307, 0.6038, 0.7091], ["O", 0.0724, 0.402, 0.7215], ["Lu", 0.6048, 0.7389, 0.6833], ["Lu", 0.8765, 0.3819, 0.7408], ["O", 0.5289, 0.0281, 0.8354], ["Ba", 0.3689, 0.6555, 0.615], ["O", 0.1114, 0.5579, 0.6416], ["O", 0.6143, 0.2929, 0.881], ["O", 0.8189, 0.2588, 0.6446], ["Lu", 0.5373, 0.9556, 0.72], ["Lu", 0.7038, 0.6754, 0.941], ["Lu", 0.8221, 0.6441, 0.7257], ["O", 0.7845, 0.9843, 0.7944], ["Ba", 0.1579, 0.3285, 0.8634], ["O", 0.7334, 0.933, 0.707], ["O", 0.9913, 0.0831, 0.7315], ["O", 0.8789, 0.7396, 0.5941], ["Lu", 0.6521, 0.1454, 0.6161], ["Lu", 0.339, 0.9713, 0.9369], ["Lu", 0.0702, 0.464, 0.8057], ["O", 0.3023, 0.1195, 0.9095], ["O", 0.7951, 0.8467, 0.657], ["O", 0.473, 0.1019, 0.6406], ["Ba", 0.1524, 0.977, 0.7542], ["O", 0.0687, 0.1253, 0.6691], ["O", 0.5687, 0.8925, 0.7564], ["O", 0.6255, 0.2937, 0.5953], ["O", 0.8396, 0.7853, 0.7572], ["O", 0.9466, 0.567, 0.8979], ["O", 0.0377, 0.5447, 0.9622], ["O", 0.6741, 0.8366, 0.5977], ["Ba", 0.1381, 0.6619, 0.6907], ["O", 0.3171, 0.342, 0.7414], ["O", 0.8349, 0.0847, 0.9133], ["O", 0.5064, 0.5522, 0.9633], ["Ba", 0.3028, 0.4068, 0.6909], ["O", 0.1393, 0.8679, 0.6406], ["Lu", 0.7417, 0.5071, 0.8821], ["Ba", 0.2826, 0.0423, 0.6795], ["Ba", 0.9433, 0.3468, 0.9263], ["Lu", 0.6726, 0.0181, 0.9411], ["O", 0.1799, 0.7851, 0.5911], ["Ba", 0.9625, 0.8528, 0.8675], ["Lu", 0.7941, 0.9454, 0.7531], ["O", 0.1478, 0.8798, 0.9632], ["O", 0.2124, 0.5826, 0.8432], ["O", 0.9052, 0.8019, 0.9205], ["O", 0.4058, 0.1627, 0.7837], ["O", 0.3526, 0.3346, 0.8361], ["O", 0.969, 0.498, 0.5928], ["Ba", 0.9761, 0.0205, 0.6224], ["Ba", 0.7273, 0.1329, 0.8658], ["O", 0.8297, 0.6333, 0.9651], ["Lu", 0.697, 0.6851, 0.623], ["Lu", 0.1095, 0.2883, 0.7532], ["O", 0.7072, 0.1877, 0.7265], ["O", 0.0533, 0.6376, 0.7954]]}, "definitions": "The barrier for holes is the channel's valence edge less the insulator's, and that for electrons is the insulator's conduction edge less the channel's. By our own rule, the glass's valence edge passes over one filled level for every 20 anions, which in oxides usually puts it 0.2 to 0.7 eV under the highest, and with nitrogen can put it further. Its conduction edge passes over up to as many empty levels that are spread over fewer than ten atoms.", "run_times": ["r²SCAN and HSE06 on the channel's crystal (4 atoms): 11 s on 16 vCPUs (Intel Xeon).", "melt, quench and vibrations of the glass with PET-MAD, 6 runs (90 atoms): 1,459 to 2,701 s each on 4 vCPUs (AMD EPYC).", "r²SCAN relaxation of the glass in the DFT code, 6 runs (90 atoms): 147 to 677 s each on 16 vCPUs (AMD EPYC, Intel Xeon).", "levels of the glass in the DFT code, once with HSE06 and twice with dielectric-dependent PBE0, 6 runs (90 atoms): 462 to 1,016 s each on 16 vCPUs (AMD EPYC, Intel Xeon).", "melt and quench of the insulator on the channel with PET-MAD, 10 runs (276 atoms): 1,076 to 1,989 s each on 16 vCPUs (AMD EPYC).", "r²SCAN relaxation of the stack in the DFT code, 10 runs (366 atoms): 608 to 1,109 s each on 16 vCPUs (AMD EPYC, Intel Xeon)."]}